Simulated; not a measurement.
{"formula": "GaAsS4", "space_group": "P2_1/c", "property": "spin–orbit splittings at the band edges", "method": {"name": "r²SCAN with spin–orbit coupling", "program": "dft", "known_error": "In our tests on 11 semiconductors with no atom heavier than tellurium, r²SCAN's split-off energies were typically 5% under the measured ones (in Carrier and Wei, arXiv:cond-mat/0403409), while its gaps are usually too narrow, and its spin splittings have had only one test against measurement (Sakano et al., arXiv:1205.3005)."}, "notes": ["The bands, and so the gap, were made self-consistent with spin–orbit coupling, with no atom moved.", "The crystal has an inversion, which with time reversal keeps every level twofold, so no band's spins are split.", "Coordinates of k are in the reciprocal axes of the conventional cell.", "The remaining notes are on the crystal's structure and ground state.", "The gap in r²SCAN+rVV10 is typically 20 to 30% too narrow, by our tests."], "structure": {"cell": {"a": 8.299, "b": 7.953, "c": 12.043, "beta": 133.14}, "sites": [["Ga", "4e", 0.1293, 0.0328, 0.3845], ["As", "4e", 0.1393, 0.2417, 0.6449], ["S", "4e", 0.2189, 0.7255, 0.9997], ["S", "4e", 0.2451, 0.011, 0.7772], ["S", "4e", 0.2504, 0.2284, 0.0261], ["S", "4e", 0.2807, 0.0297, 0.2825]], "relaxed_in": "r²SCAN+rVV10", "starting_structure": "a guess, made by putting other elements into another crystal's structure, and relaxing or resizing it with learned potentials"}, "values": {"r²SCAN_gap_without_the_coupling_eV": 2.0, "r²SCAN_gap_with_the_coupling_eV": 2.0, "valence_top_at": "zone-boundary point k = (0.5, 0, 0)", "conduction_bottom_at": "near k = (0.04, 0, 0.21)", "valence_spin_splitting_meV": 0, "valence_spin_splitting_coefficient_α_eV_Å": 0, "conduction_spin_splitting_meV": 0, "conduction_spin_splitting_coefficient_α_eV_Å": 0}, "ground_state": {"method": "r²SCAN+rVV10", "program": "dft", "energy_above_hull_meV_per_atom": 75, "magnetic_order": "none"}, "notes_on_the_results": {"notes": ["Without the coupling, neither edge is a threefold level that lies clear of the other bands, so no split-off energy is given."]}, "run_times": {"this_property": ["r²SCAN single point (24 atoms, 3×3×3 k-mesh): 18 s on 4 vCPUs (AMD EPYC).", "r²SCAN single point (24 atoms, 72 k-points): 10 s on 16 vCPUs (AMD EPYC).", "r²SCAN single point with band energies, 3 runs (24 atoms, 3×3×3 k-mesh): from 9 s (bands at 10 k-points) to 18 s (bands at 54 k-points) on 16 vCPUs (AMD EPYC), summing to 42 s.", "r²SCAN+SOC single point with band energies (24 atoms, 3×3×3 k-mesh, with a search for the band edges over many further k-points): 27 s on 16 vCPUs (AMD EPYC).", "Together these used 22 vCPU-minutes."]}}